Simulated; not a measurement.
{"formula": "Mg3Pt2Al", "space_group": "Fd-3m", "property": "Bader charges", "method": {"name": "r²SCAN, with Bader's analysis of the density", "program": "our DFT code", "known_error": "In our tests on over 100 crystals, our DFT code's and VASP's mean charges of an element differed by 0.01 e in the median, and by about 0.3 e at most, in perchlorates, where our DFT code's match a calculation with all the electrons."}, "notes": ["A Bader charge is not an oxidation state: in a salt it's usually smaller, and in an alloy it also counts how the atoms share the space.", "Our own script averages the atoms' charges, and gives any maximum of the density on a bond between two like atoms of a non-metal or metalloid to those atoms.", "Electrons between the atoms, as in an electride, count as an atom's unless the density has a maximum there.", "The values leave out spin–orbit coupling."], "values": {"mean_charges_e": {"Mg": 1.53, "Pt": -3.21, "Al": 1.83}, "mean_basin_volumes_Å3": {"Mg": 6.9, "Pt": 37.8, "Al": 6.8}}, "structure": {"origin_choice": 2, "cell": {"a": 11.81}, "sites": [["Mg", "48f", 0.4271, 0.125, 0.125], ["Pt", "32e", 0.2154, 0.2154, 0.2154], ["Al", "16c", 0, 0, 0]], "relaxed_in": "r²SCAN", "starting_structure": "a measured one from the Crystallography Open Database"}, "ground_state": {"method": "r²SCAN", "program": "our DFT code", "energy_above_hull_meV_per_atom": 0, "magnetic_order": "none"}, "run_times": {"this_property": ["Our DFT code, r²SCAN single point with Bader charges (24 atoms, 6×6×6 k-mesh): 59 s on 4 vCPUs (AMD EPYC)."]}}